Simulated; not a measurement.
{"material": "amorphous Hf₂Y₂O₇ on 4H-SiC", "family": "amorphous insulators on GaN and silicon carbide", "design": {"channel": "4H-SiC", "host": "Y", "guest": "Hf", "share": 0.5, "nitrogen": 0}, "what": "one periodic stack of amorphous Hf₂Y₂O₇ and 4H-SiC(0001), with two interfaces", "formula": "Hf16Y16C120H24O68Si120", "method": "Quenched from the melt with the learned potential PET-MAD, and partly relaxed in r²SCAN with the channel's inner planes held. The barriers use this stack's line-up, HSE06 edges for the channel, and dielectric-dependent PBE0 edges for the vibrating glass. The channel is two mirrored halves, whose backs are capped with hydrogen and face each other across a gap.", "check_against_measurements": {"summary": "Barriers for holes were compared with 18 photoemission values from three groups, mostly of simple oxides on GaN. A change of insulator within one group's values was 0.63 eV off, against 1.03 eV for predicting no change, but among the metal oxides alone it was hardly better than predicting no change. Barriers for electrons failed the same check (1.6 eV off, no better than no change), and oxynitrides, the interface's own dipole and the other properties are unchecked.", "properties": {"barrier for holes": {"bar": "missed, with an error in a change of 0.63 eV, where 0.5 was allowed and predicting no change gives 1.03", "least_change_taken_as_resolved": "0.65 eV"}}, "failed": {"barrier for electrons": "an error in a change of 1.63 eV, against a bar of 0.50 and 1.60 for predicting no change"}}, "known_limit": "Against 12 measured cases on GaN and SiC, ten of this method's conduction edges were within about 0.8 eV, as often high as low. MgO's was about 3 eV too low, and that of an oxide of Al and Ti 1.5 eV too high. So a change in the barrier for electrons between insulators was no better than predicting none.", "caveats": ["By our own rule, a cell is partly crystallised if its cations' strongest Bragg peak is over half a perfect crystal's. Glassy ones have 0.15 to 0.4 of it, and some lie between.", "The hybrid's gaps of these glasses can miss those of real films by about 2 eV either way. Silica's is 9.9 eV against a measured 8.9 (Afanas'ev and Stesmans, 2000), and MgO's barriers on GaN are 2.3 eV for holes and 0.1 for electrons, against a measured 1.2 and 2.8 (Supardan and colleagues, 2019)."], "against_photoemission": "This very pair wasn't compared. In the check's Al₂Hf₂O₇ on 4H-SiC, the insulator's conduction edge over the channel's valence edge is 0.24 eV below one group's measured value, and the barrier for holes is 1.01 eV above one group's measured value. In the check's HfO₂ on 4H-SiC, the insulator's conduction edge over the channel's valence edge is 0.23 eV above one group's measured value, and the barrier for holes is 0.57 eV above one group's measured value. This design may miss by another amount.", "quench_ps": 13.8, "partly_crystallised": false, "strongest_bragg_peak_of_the_cations": 0.395, "barriers_ev": {"electrons": 0.501, "holes": 2.546}, "r2scan_gap_at_one_k_point_ev": 2.574, "largest_force_left_ev_angstrom": 0.381, "structure_from_learned_potential": {"lattice_angstrom": [[9.228, 5.328, 0.0], [-9.228, 5.328, 0.0], [0.0, 0.0, 44.346]], "sites_fractional": [["Si", 0.9996, 0.4959, 0.6183], ["Si", 0.1637, 0.829, 0.6176], ["Si", 0.9997, 0.9979, 0.619], ["Si", 0.168, 0.3292, 0.6174], ["Si", 0.3291, 0.6659, 0.619], ["Si", 0.3343, 0.164, 0.6185], ["Si", 0.5, 0.4973, 0.6182], ["Si", 0.6592, 0.8273, 0.6188], ["Si", 0.4991, 0.9953, 0.616], ["Si", 0.665, 0.3327, 0.6156], ["Si", 0.8325, 0.665, 0.6193], ["Si", 0.8305, 0.1647, 0.6172], ["C", 0.1635, 0.6624, 0.6036], ["C", 0.332, 0.9963, 0.6039], ["C", 0.1672, 0.1638, 0.6036], ["C", 0.3333, 0.5, 0.605], ["C", 0.4956, 0.8285, 0.603], ["C", 0.4983, 0.3314, 0.603], ["C", 0.6664, 0.6648, 0.6043], ["C", 0.8298, 0.9967, 0.6051], ["C", 0.6651, 0.165, 0.603], ["C", 0.8345, 0.4992, 0.6041], ["C", 0.9977, 0.8305, 0.6042], ["C", 0.9995, 0.3301, 0.6039], ["Si", 0.1661, 0.6658, 0.5612], ["Si", 0.3327, 0.9993, 0.5612], ["Si", 0.1668, 0.1661, 0.5614], ["Si", 0.3336, 0.5004, 0.5617], ["Si", 0.4988, 0.832, 0.561], ["Si", 0.4993, 0.3331, 0.5609], ["Si", 0.6669, 0.6666, 0.5617], ["Si", 0.8327, 0.9992, 0.5618], ["Si", 0.6664, 0.1663, 0.5607], ["Si", 0.834, 0.5006, 0.5613], ["Si", 0.9992, 0.8327, 0.5616], ["Si", 0.9999, 0.3328, 0.5612], ["C", 0.1667, 0.5, 0.5471], ["C", 0.3333, 0.8333, 0.5471], ["C", 0.1667, 1.0, 0.5471], ["C", 0.3333, 0.3333, 0.5471], ["C", 0.5, 0.6667, 0.5471], ["C", 0.5, 0.1667, 0.5471], ["C", 0.6667, 0.5, 0.5471], ["C", 0.8333, 0.8333, 0.5471], ["C", 0.6667, 1.0, 0.5471], ["C", 0.8333, 0.3333, 0.5471], ["C", 0.0, 0.6667, 0.5471], ["C", 0.0, 0.1667, 0.5471], ["Si", 0.1667, 0.5, 0.5044], ["Si", 0.3333, 0.8333, 0.5044], ["Si", 0.1667, 1.0, 0.5044], ["Si", 0.3333, 0.3333, 0.5044], ["Si", 0.5, 0.6667, 0.5044], ["Si", 0.5, 0.1667, 0.5044], ["Si", 0.6667, 0.5, 0.5044], ["Si", 0.8333, 0.8333, 0.5044], ["Si", 0.6667, 1.0, 0.5044], ["Si", 0.8333, 0.3333, 0.5044], ["Si", 0.0, 0.6667, 0.5044], ["Si", 0.0, 0.1667, 0.5044], ["C", 0.1667, 0.6667, 0.4902], ["C", 0.3333, 0.0, 0.4902], ["C", 0.1667, 0.1667, 0.4902], ["C", 0.3333, 0.5, 0.4902], ["C", 0.5, 0.8333, 0.4902], ["C", 0.5, 0.3333, 0.4902], ["C", 0.6667, 0.6667, 0.4902], ["C", 0.8333, 0.0, 0.4902], ["C", 0.6667, 0.1667, 0.4902], ["C", 0.8333, 0.5, 0.4902], ["C", 0.0, 0.8333, 0.4902], ["C", 0.0, 0.3333, 0.4902], ["Si", 0.1667, 0.6667, 0.4476], ["Si", 0.3333, 0.0, 0.4476], ["Si", 0.1667, 0.1667, 0.4476], ["Si", 0.3333, 0.5, 0.4476], ["Si", 0.5, 0.8333, 0.4476], ["Si", 0.5, 0.3333, 0.4476], ["Si", 0.6667, 0.6667, 0.4476], ["Si", 0.8333, 0.0, 0.4476], ["Si", 0.6667, 0.1667, 0.4476], ["Si", 0.8333, 0.5, 0.4476], ["Si", 0.0, 0.8333, 0.4476], ["Si", 0.0, 0.3333, 0.4476], ["C", 1.0, 0.5, 0.4336], ["C", 0.1667, 0.8333, 0.4336], ["C", 0.0, 0.0, 0.4336], ["C", 0.1667, 0.3333, 0.4336], ["C", 0.3333, 0.6667, 0.4336], ["C", 0.3333, 0.1667, 0.4336], ["C", 0.5, 0.5, 0.4336], ["C", 0.6667, 0.8333, 0.4336], ["C", 0.5, 1.0, 0.4336], ["C", 0.6667, 0.3333, 0.4336], ["C", 0.8333, 0.6667, 0.4336], ["C", 0.8333, 0.1667, 0.4336], ["Si", 1.0, 0.5, 0.3909], ["Si", 0.1667, 0.8333, 0.3909], ["Si", 0.0, 0.0, 0.3909], ["Si", 0.1667, 0.3333, 0.3909], ["Si", 0.3333, 0.6667, 0.3909], ["Si", 0.3333, 0.1667, 0.3909], ["Si", 0.5, 0.5, 0.3909], ["Si", 0.6667, 0.8333, 0.3909], ["Si", 0.5, 1.0, 0.3909], ["Si", 0.6667, 0.3333, 0.3909], ["Si", 0.8333, 0.6667, 0.3909], ["Si", 0.8333, 0.1667, 0.3909], ["C", 0.1667, 0.6667, 0.3766], ["C", 0.3333, 0.0, 0.3766], ["C", 0.1667, 0.1667, 0.3766], ["C", 0.3333, 0.5, 0.3766], ["C", 0.5, 0.8333, 0.3766], ["C", 0.5, 0.3333, 0.3766], ["C", 0.6667, 0.6667, 0.3766], ["C", 0.8333, 0.0, 0.3766], ["C", 0.6667, 0.1667, 0.3766], ["C", 0.8333, 0.5, 0.3766], ["C", 0.0, 0.8333, 0.3766], ["C", 0.0, 0.3333, 0.3766], ["H", 0.1667, 0.6667, 0.3525], ["H", 0.3333, 0.0, 0.3525], ["H", 0.1667, 0.1667, 0.3525], ["H", 0.3333, 0.5, 0.3525], ["H", 0.5, 0.8333, 0.3525], ["H", 0.5, 0.3333, 0.3525], ["H", 0.6667, 0.6667, 0.3525], ["H", 0.8333, 0.0, 0.3525], ["H", 0.6667, 0.1667, 0.3525], ["H", 0.8333, 0.5, 0.3525], ["H", 0.0, 0.8333, 0.3525], ["H", 0.0, 0.3333, 0.3525], ["Si", 0.9984, 0.5016, 0.9997], ["Si", 0.1651, 0.8367, 0.0006], ["Si", 0.0078, 0.0082, 0.9991], ["Si", 0.162, 0.3403, 0.0006], ["Si", 0.3414, 0.6761, 0.9988], ["Si", 0.333, 0.1775, 0.0002], ["Si", 0.5021, 0.5062, 0.9995], ["Si", 0.6706, 0.8422, 0.9985], ["Si", 0.4947, 0.0117, 0.002], ["Si", 0.6688, 0.3401, 0.9992], ["Si", 0.8331, 0.6739, 0.9988], ["Si", 0.8311, 0.1699, 0.9999], ["C", 0.1688, 0.6692, 0.0129], ["C", 0.327, 0.0061, 0.0151], ["C", 0.1672, 0.175, 0.0146], ["C", 0.3353, 0.5064, 0.0134], ["C", 0.5038, 0.8435, 0.0133], ["C", 0.5031, 0.3399, 0.0138], ["C", 0.667, 0.6735, 0.0133], ["C", 0.8372, 0.0053, 0.013], ["C", 0.6668, 0.1736, 0.0144], ["C", 0.8344, 0.5069, 0.0133], ["C", 0.9993, 0.8371, 0.0139], ["C", 0.9954, 0.3364, 0.0148], ["Si", 0.1671, 0.6667, 0.0563], ["Si", 0.3318, 0.001, 0.0572], ["Si", 0.1665, 0.1678, 0.0568], ["Si", 0.3339, 0.5013, 0.0564], ["Si", 0.5009, 0.8348, 0.0564], ["Si", 0.5007, 0.3344, 0.0566], ["Si", 0.6668, 0.668, 0.0563], ["Si", 0.8341, 0.0008, 0.0562], ["Si", 0.6671, 0.1683, 0.0569], ["Si", 0.8335, 0.5012, 0.0564], ["Si", 0.9996, 0.8338, 0.0566], ["Si", 0.9989, 0.3336, 0.057], ["C", 0.1667, 0.5, 0.0708], ["C", 0.3333, 0.8333, 0.0708], ["C", 0.1667, 1.0, 0.0708], ["C", 0.3333, 0.3333, 0.0708], ["C", 0.5, 0.6667, 0.0708], ["C", 0.5, 0.1667, 0.0708], ["C", 0.6667, 0.5, 0.0708], ["C", 0.8333, 0.8333, 0.0708], ["C", 0.6667, 1.0, 0.0708], ["C", 0.8333, 0.3333, 0.0708], ["C", 0.0, 0.6667, 0.0708], ["C", 0.0, 0.1667, 0.0708], ["Si", 0.1667, 0.5, 0.1136], ["Si", 0.3333, 0.8333, 0.1136], ["Si", 0.1667, 1.0, 0.1136], ["Si", 0.3333, 0.3333, 0.1136], ["Si", 0.5, 0.6667, 0.1136], ["Si", 0.5, 0.1667, 0.1136], ["Si", 0.6667, 0.5, 0.1136], ["Si", 0.8333, 0.8333, 0.1136], ["Si", 0.6667, 1.0, 0.1136], ["Si", 0.8333, 0.3333, 0.1136], ["Si", 0.0, 0.6667, 0.1136], ["Si", 0.0, 0.1667, 0.1136], ["C", 0.1667, 0.6667, 0.1278], ["C", 0.3333, 0.0, 0.1278], ["C", 0.1667, 0.1667, 0.1278], ["C", 0.3333, 0.5, 0.1278], ["C", 0.5, 0.8333, 0.1278], ["C", 0.5, 0.3333, 0.1278], ["C", 0.6667, 0.6667, 0.1278], ["C", 0.8333, 0.0, 0.1278], ["C", 0.6667, 0.1667, 0.1278], ["C", 0.8333, 0.5, 0.1278], ["C", 0.0, 0.8333, 0.1278], ["C", 0.0, 0.3333, 0.1278], ["Si", 0.1667, 0.6667, 0.1703], ["Si", 0.3333, 0.0, 0.1703], ["Si", 0.1667, 0.1667, 0.1703], ["Si", 0.3333, 0.5, 0.1703], ["Si", 0.5, 0.8333, 0.1703], ["Si", 0.5, 0.3333, 0.1703], ["Si", 0.6667, 0.6667, 0.1703], ["Si", 0.8333, 0.0, 0.1703], ["Si", 0.6667, 0.1667, 0.1703], ["Si", 0.8333, 0.5, 0.1703], ["Si", 0.0, 0.8333, 0.1703], ["Si", 0.0, 0.3333, 0.1703], ["C", 1.0, 0.5, 0.1844], ["C", 0.1667, 0.8333, 0.1844], ["C", 0.0, 0.0, 0.1844], ["C", 0.1667, 0.3333, 0.1844], ["C", 0.3333, 0.6667, 0.1844], ["C", 0.3333, 0.1667, 0.1844], ["C", 0.5, 0.5, 0.1844], ["C", 0.6667, 0.8333, 0.1844], ["C", 0.5, 1.0, 0.1844], ["C", 0.6667, 0.3333, 0.1844], ["C", 0.8333, 0.6667, 0.1844], ["C", 0.8333, 0.1667, 0.1844], ["Si", 1.0, 0.5, 0.2271], ["Si", 0.1667, 0.8333, 0.2271], ["Si", 0.0, 0.0, 0.2271], ["Si", 0.1667, 0.3333, 0.2271], ["Si", 0.3333, 0.6667, 0.2271], ["Si", 0.3333, 0.1667, 0.2271], ["Si", 0.5, 0.5, 0.2271], ["Si", 0.6667, 0.8333, 0.2271], ["Si", 0.5, 1.0, 0.2271], ["Si", 0.6667, 0.3333, 0.2271], ["Si", 0.8333, 0.6667, 0.2271], ["Si", 0.8333, 0.1667, 0.2271], ["C", 0.1667, 0.6667, 0.2413], ["C", 0.3333, 0.0, 0.2413], ["C", 0.1667, 0.1667, 0.2413], ["C", 0.3333, 0.5, 0.2413], ["C", 0.5, 0.8333, 0.2413], ["C", 0.5, 0.3333, 0.2413], ["C", 0.6667, 0.6667, 0.2413], ["C", 0.8333, 0.0, 0.2413], ["C", 0.6667, 0.1667, 0.2413], ["C", 0.8333, 0.5, 0.2413], ["C", 0.0, 0.8333, 0.2413], ["C", 0.0, 0.3333, 0.2413], ["H", 0.1667, 0.6667, 0.2655], ["H", 0.3333, 0.0, 0.2655], ["H", 0.1667, 0.1667, 0.2655], ["H", 0.3333, 0.5, 0.2655], ["H", 0.5, 0.8333, 0.2655], ["H", 0.5, 0.3333, 0.2655], ["H", 0.6667, 0.6667, 0.2655], ["H", 0.8333, 0.0, 0.2655], ["H", 0.6667, 0.1667, 0.2655], ["H", 0.8333, 0.5, 0.2655], ["H", 0.0, 0.8333, 0.2655], ["H", 0.0, 0.3333, 0.2655], ["O", 0.2093, 0.1709, 0.901], ["O", 0.3507, 0.1504, 0.7289], ["Hf", 0.2954, 0.1069, 0.7994], ["O", 0.8215, 0.4862, 0.9107], ["Y", 0.1792, 0.6707, 0.9364], ["O", 0.8795, 0.8065, 0.8451], ["O", 0.8213, 0.677, 0.9614], ["O", 0.3945, 0.6599, 0.7688], ["O", 0.5725, 0.5133, 0.7206], ["O", 0.6631, 0.3333, 0.653], ["O", 0.1365, 0.6525, 0.8882], ["O", 0.8185, 0.1955, 0.825], ["O", 0.9095, 0.6902, 0.7922], ["O", 0.8276, 0.1277, 0.7685], ["Hf", 0.8408, 0.3791, 0.7402], ["O", 0.3543, 0.8939, 0.911], ["O", 0.4337, 0.0347, 0.7894], ["O", 0.6468, 0.3256, 0.7082], ["Hf", 0.1216, 0.6676, 0.6861], ["O", 0.8224, 0.6488, 0.6564], ["Hf", 0.4941, 0.8301, 0.6848], ["O", 0.3416, 0.1596, 0.6548], ["O", 0.4977, 0.3841, 0.9064], ["Y", 0.3324, 0.9356, 0.7421], ["O", 0.008, 0.0005, 0.655], ["O", 0.4763, 0.0308, 0.9662], ["Hf", 0.0116, 0.2942, 0.6825], ["O", 0.986, 0.449, 0.7747], ["O", 0.1367, 0.959, 0.7748], ["O", 0.164, 0.7204, 0.766], ["Y", 0.2457, 0.0165, 0.9318], ["Hf", 0.2037, 0.5639, 0.7504], ["O", 0.5662, 0.9344, 0.8522], ["O", 0.2756, 0.4758, 0.8923], ["O", 0.6779, 0.3402, 0.7654], ["O", 0.1767, 0.3792, 0.7721], ["Hf", 0.6656, 0.5115, 0.9317], ["O", 0.3028, 0.7263, 0.7129], ["O", 0.0269, 0.0073, 0.9624], ["O", 0.7269, 0.6776, 0.9009], ["Hf", 0.0715, 0.6609, 0.81], ["Y", 0.9267, 0.6594, 0.8766], ["O", 0.51, 0.4893, 0.6549], ["Y", 0.6651, 0.7696, 0.8577], ["Y", 0.6338, 0.0154, 0.8031], ["O", 0.5063, 0.0097, 0.7081], ["Hf", 0.5091, 0.3355, 0.745], ["O", 0.1578, 0.8165, 0.6544], ["O", 0.1525, 0.3557, 0.8343], ["O", 0.8251, 0.18, 0.6551], ["O", 0.139, 0.8533, 0.7105], ["Y", 0.3003, 0.3586, 0.9342], ["O", 0.0458, 0.8688, 0.9022], ["Hf", 0.8355, 0.0231, 0.7314], ["O", 0.6289, 0.813, 0.6547], ["O", 0.0253, 0.085, 0.8128], ["O", 0.8176, 0.1702, 0.963], ["Y", 0.7789, 0.1346, 0.8722], ["O", 0.3199, 0.6797, 0.6563], ["O", 0.5165, 0.9955, 0.6533], ["O", 0.1464, 0.8368, 0.8367], ["O", 0.1626, 0.8313, 0.9634], ["O", 0.6834, 0.3549, 0.9614], ["O", 0.6715, 0.151, 0.9112], ["O", 0.7051, 0.855, 0.8087], ["O", 0.2938, 0.143, 0.8431], ["Hf", 0.6468, 0.1713, 0.6819], ["O", 0.957, 0.3303, 0.8953], ["O", 0.0225, 0.1407, 0.7077], ["O", 0.9623, 0.5177, 0.8422], ["O", 0.8403, 0.9809, 0.887], ["O", 0.0086, 0.4907, 0.6561], ["Y", 0.8624, 0.8733, 0.9306], ["O", 0.5066, 0.554, 0.842], ["Y", 0.9763, 0.7558, 0.7456], ["Y", 0.5566, 0.947, 0.9364], ["O", 0.5073, 0.5041, 0.9621], ["O", 0.8161, 0.2134, 0.7113], ["O", 0.3308, 0.1944, 0.9634], ["O", 0.8689, 0.8815, 0.7537], ["Y", 0.3734, 0.3551, 0.8672], ["O", 0.3983, 0.3148, 0.7849], ["O", 0.9928, 0.4936, 0.962], ["O", 0.0886, 0.4598, 0.7114], ["O", 0.3592, 0.6941, 0.9616], ["Y", 0.1772, 0.0604, 0.6877], ["O", 0.1643, 0.324, 0.6544], ["O", 0.9163, 0.567, 0.7157], ["O", 0.6788, 0.8543, 0.9609], ["Hf", 0.8334, 0.3237, 0.9332], ["Y", 0.0691, 0.0207, 0.8655], ["Hf", 0.1169, 0.4739, 0.8667], ["O", 0.1493, 0.3496, 0.9646], ["Hf", 0.0015, 0.2595, 0.7992], ["O", 0.2515, 0.6447, 0.8312], ["Y", 0.3627, 0.514, 0.8039], ["Hf", 0.8981, 0.8751, 0.8007], ["O", 0.6583, 0.8797, 0.7129], ["Y", 0.3241, 0.8382, 0.8623], ["Hf", 0.6593, 0.4983, 0.6815]]}, "structure_after_r2scan": {"lattice_angstrom": [[9.228, 5.328, 0.0], [-9.228, 5.328, 0.0], [0.0, 0.0, 44.346]], "sites_fractional": [["Si", 0.9984, 0.4964, 0.6178], ["Si", 0.1648, 0.8292, 0.6181], ["Si", 0.0014, 0.0031, 0.6189], ["Si", 0.1667, 0.3317, 0.618], ["Si", 0.3307, 0.6658, 0.6181], ["Si", 0.3321, 0.1641, 0.6185], ["Si", 0.5001, 0.4968, 0.619], ["Si", 0.6624, 0.8301, 0.618], ["Si", 0.4965, 0.9952, 0.6166], ["Si", 0.6629, 0.327, 0.616], ["Si", 0.8296, 0.6609, 0.6205], ["Si", 0.8324, 0.1651, 0.6163], ["C", 0.1643, 0.6637, 0.6035], ["C", 0.3304, 0.9966, 0.6038], ["C", 0.1672, 0.1663, 0.6035], ["C", 0.3342, 0.4996, 0.6051], ["C", 0.4971, 0.8297, 0.6031], ["C", 0.4982, 0.331, 0.6036], ["C", 0.6661, 0.6645, 0.6049], ["C", 0.8317, 0.9973, 0.6044], ["C", 0.6651, 0.1628, 0.6029], ["C", 0.8314, 0.497, 0.6043], ["C", 0.9968, 0.8309, 0.606], ["C", 0.9995, 0.3314, 0.6035], ["Si", 0.1665, 0.6663, 0.5612], ["Si", 0.3325, 0.9992, 0.5613], ["Si", 0.1668, 0.1666, 0.5613], ["Si", 0.3339, 0.5, 0.5617], ["Si", 0.499, 0.8323, 0.561], ["Si", 0.4993, 0.333, 0.5612], ["Si", 0.6667, 0.6661, 0.5618], ["Si", 0.8332, 0.9993, 0.5614], ["Si", 0.6664, 0.1659, 0.5606], ["Si", 0.8331, 0.5, 0.5614], ["Si", 0.9989, 0.8327, 0.5621], ["Si", 1.0, 0.3331, 0.5611], ["C", 0.1667, 0.5, 0.5471], ["C", 0.3333, 0.8333, 0.5471], ["C", 0.1667, 1.0, 0.5471], ["C", 0.3333, 0.3333, 0.5471], ["C", 0.5, 0.6667, 0.5471], ["C", 0.5, 0.1667, 0.5471], ["C", 0.6667, 0.5, 0.5471], ["C", 0.8333, 0.8333, 0.5471], ["C", 0.6667, 1.0, 0.5471], ["C", 0.8333, 0.3333, 0.5471], ["C", 0.0, 0.6667, 0.5471], ["C", 0.0, 0.1667, 0.5471], ["Si", 0.1667, 0.5, 0.5044], ["Si", 0.3333, 0.8333, 0.5044], ["Si", 0.1667, 1.0, 0.5044], ["Si", 0.3333, 0.3333, 0.5044], ["Si", 0.5, 0.6667, 0.5044], ["Si", 0.5, 0.1667, 0.5044], ["Si", 0.6667, 0.5, 0.5044], ["Si", 0.8333, 0.8333, 0.5044], ["Si", 0.6667, 1.0, 0.5044], ["Si", 0.8333, 0.3333, 0.5044], ["Si", 0.0, 0.6667, 0.5044], ["Si", 0.0, 0.1667, 0.5044], ["C", 0.1667, 0.6667, 0.4902], ["C", 0.3333, 0.0, 0.4902], ["C", 0.1667, 0.1667, 0.4902], ["C", 0.3333, 0.5, 0.4902], ["C", 0.5, 0.8333, 0.4902], ["C", 0.5, 0.3333, 0.4902], ["C", 0.6667, 0.6667, 0.4902], ["C", 0.8333, 0.0, 0.4902], ["C", 0.6667, 0.1667, 0.4902], ["C", 0.8333, 0.5, 0.4902], ["C", 0.0, 0.8333, 0.4902], ["C", 0.0, 0.3333, 0.4902], ["Si", 0.1667, 0.6667, 0.4476], ["Si", 0.3333, 0.0, 0.4476], ["Si", 0.1667, 0.1667, 0.4476], ["Si", 0.3333, 0.5, 0.4476], ["Si", 0.5, 0.8333, 0.4476], ["Si", 0.5, 0.3333, 0.4476], ["Si", 0.6667, 0.6667, 0.4476], ["Si", 0.8333, 0.0, 0.4476], ["Si", 0.6667, 0.1667, 0.4476], ["Si", 0.8333, 0.5, 0.4476], ["Si", 0.0, 0.8333, 0.4476], ["Si", 0.0, 0.3333, 0.4476], ["C", 1.0, 0.5, 0.4336], ["C", 0.1667, 0.8333, 0.4336], ["C", 0.0, 0.0, 0.4336], ["C", 0.1667, 0.3333, 0.4336], ["C", 0.3333, 0.6667, 0.4336], ["C", 0.3333, 0.1667, 0.4336], ["C", 0.5, 0.5, 0.4336], ["C", 0.6667, 0.8333, 0.4336], ["C", 0.5, 1.0, 0.4336], ["C", 0.6667, 0.3333, 0.4336], ["C", 0.8333, 0.6667, 0.4336], ["C", 0.8333, 0.1667, 0.4336], ["Si", 1.0, 0.5, 0.3909], ["Si", 0.1667, 0.8333, 0.3909], ["Si", 0.0, 0.0, 0.3909], ["Si", 0.1667, 0.3333, 0.3909], ["Si", 0.3333, 0.6667, 0.3909], ["Si", 0.3333, 0.1667, 0.3909], ["Si", 0.5, 0.5, 0.3909], ["Si", 0.6667, 0.8333, 0.3909], ["Si", 0.5, 1.0, 0.3909], ["Si", 0.6667, 0.3333, 0.3909], ["Si", 0.8333, 0.6667, 0.3909], ["Si", 0.8333, 0.1667, 0.3909], ["C", 0.1667, 0.6667, 0.3766], ["C", 0.3333, 0.0, 0.3766], ["C", 0.1667, 0.1667, 0.3766], ["C", 0.3333, 0.5, 0.3766], ["C", 0.5, 0.8333, 0.3766], ["C", 0.5, 0.3333, 0.3766], ["C", 0.6667, 0.6667, 0.3766], ["C", 0.8333, 0.0, 0.3766], ["C", 0.6667, 0.1667, 0.3766], ["C", 0.8333, 0.5, 0.3766], ["C", 0.0, 0.8333, 0.3766], ["C", 0.0, 0.3333, 0.3766], ["H", 0.1667, 0.6667, 0.3525], ["H", 0.3333, 0.0, 0.3525], ["H", 0.1667, 0.1667, 0.3525], ["H", 0.3333, 0.5, 0.3525], ["H", 0.5, 0.8333, 0.3525], ["H", 0.5, 0.3333, 0.3525], ["H", 0.6667, 0.6667, 0.3525], ["H", 0.8333, 0.0, 0.3525], ["H", 0.6667, 0.1667, 0.3525], ["H", 0.8333, 0.5, 0.3525], ["H", 0.0, 0.8333, 0.3525], ["H", 0.0, 0.3333, 0.3525], ["Si", 0.998, 0.4971, 0.9999], ["Si", 0.1652, 0.8336, 0.0004], ["Si", 0.0064, 0.0047, 0.9995], ["Si", 0.163, 0.337, 0.0006], ["Si", 0.3416, 0.6722, 0.9991], ["Si", 0.3324, 0.1717, 0.0005], ["Si", 0.5015, 0.5011, 0.9995], ["Si", 0.6727, 0.8372, 0.9988], ["Si", 0.4953, 0.0072, 0.0016], ["Si", 0.6688, 0.3347, 0.9997], ["Si", 0.8329, 0.6682, 0.9993], ["Si", 0.8314, 0.165, 0.0009], ["C", 0.1686, 0.6662, 0.0128], ["C", 0.3282, 0.002, 0.015], ["C", 0.1675, 0.1718, 0.0146], ["C", 0.3358, 0.5032, 0.0136], ["C", 0.5049, 0.8402, 0.0132], ["C", 0.5026, 0.3355, 0.0138], ["C", 0.6668, 0.6685, 0.0135], ["C", 0.8369, 0.0013, 0.0139], ["C", 0.6662, 0.169, 0.0147], ["C", 0.8343, 0.5025, 0.0136], ["C", 0.9994, 0.8336, 0.0138], ["C", 0.9964, 0.3331, 0.015], ["Si", 0.1669, 0.6661, 0.0562], ["Si", 0.3319, 0.0003, 0.0571], ["Si", 0.1665, 0.1673, 0.0568], ["Si", 0.334, 0.5007, 0.0564], ["Si", 0.5013, 0.8345, 0.0563], ["Si", 0.5006, 0.3336, 0.0565], ["Si", 0.6666, 0.667, 0.0563], ["Si", 0.8341, 1.0, 0.0565], ["Si", 0.6666, 0.1674, 0.0569], ["Si", 0.8335, 0.5004, 0.0565], ["Si", 0.9996, 0.8331, 0.0565], ["Si", 0.9991, 0.3331, 0.057], ["C", 0.1667, 0.5, 0.0708], ["C", 0.3333, 0.8333, 0.0708], ["C", 0.1667, 1.0, 0.0708], ["C", 0.3333, 0.3333, 0.0708], ["C", 0.5, 0.6667, 0.0708], ["C", 0.5, 0.1667, 0.0708], ["C", 0.6667, 0.5, 0.0708], ["C", 0.8333, 0.8333, 0.0708], ["C", 0.6667, 1.0, 0.0708], ["C", 0.8333, 0.3333, 0.0708], ["C", 0.0, 0.6667, 0.0708], ["C", 0.0, 0.1667, 0.0708], ["Si", 0.1667, 0.5, 0.1136], ["Si", 0.3333, 0.8333, 0.1136], ["Si", 0.1667, 1.0, 0.1136], ["Si", 0.3333, 0.3333, 0.1136], ["Si", 0.5, 0.6667, 0.1136], ["Si", 0.5, 0.1667, 0.1136], ["Si", 0.6667, 0.5, 0.1136], ["Si", 0.8333, 0.8333, 0.1136], ["Si", 0.6667, 1.0, 0.1136], ["Si", 0.8333, 0.3333, 0.1136], ["Si", 0.0, 0.6667, 0.1136], ["Si", 0.0, 0.1667, 0.1136], ["C", 0.1667, 0.6667, 0.1278], ["C", 0.3333, 0.0, 0.1278], ["C", 0.1667, 0.1667, 0.1278], ["C", 0.3333, 0.5, 0.1278], ["C", 0.5, 0.8333, 0.1278], ["C", 0.5, 0.3333, 0.1278], ["C", 0.6667, 0.6667, 0.1278], ["C", 0.8333, 0.0, 0.1278], ["C", 0.6667, 0.1667, 0.1278], ["C", 0.8333, 0.5, 0.1278], ["C", 0.0, 0.8333, 0.1278], ["C", 0.0, 0.3333, 0.1278], ["Si", 0.1667, 0.6667, 0.1703], ["Si", 0.3333, 0.0, 0.1703], ["Si", 0.1667, 0.1667, 0.1703], ["Si", 0.3333, 0.5, 0.1703], ["Si", 0.5, 0.8333, 0.1703], ["Si", 0.5, 0.3333, 0.1703], ["Si", 0.6667, 0.6667, 0.1703], ["Si", 0.8333, 0.0, 0.1703], ["Si", 0.6667, 0.1667, 0.1703], ["Si", 0.8333, 0.5, 0.1703], ["Si", 0.0, 0.8333, 0.1703], ["Si", 0.0, 0.3333, 0.1703], ["C", 1.0, 0.5, 0.1844], ["C", 0.1667, 0.8333, 0.1844], ["C", 0.0, 0.0, 0.1844], ["C", 0.1667, 0.3333, 0.1844], ["C", 0.3333, 0.6667, 0.1844], ["C", 0.3333, 0.1667, 0.1844], ["C", 0.5, 0.5, 0.1844], ["C", 0.6667, 0.8333, 0.1844], ["C", 0.5, 1.0, 0.1844], ["C", 0.6667, 0.3333, 0.1844], ["C", 0.8333, 0.6667, 0.1844], ["C", 0.8333, 0.1667, 0.1844], ["Si", 1.0, 0.5, 0.2271], ["Si", 0.1667, 0.8333, 0.2271], ["Si", 0.0, 0.0, 0.2271], ["Si", 0.1667, 0.3333, 0.2271], ["Si", 0.3333, 0.6667, 0.2271], ["Si", 0.3333, 0.1667, 0.2271], ["Si", 0.5, 0.5, 0.2271], ["Si", 0.6667, 0.8333, 0.2271], ["Si", 0.5, 1.0, 0.2271], ["Si", 0.6667, 0.3333, 0.2271], ["Si", 0.8333, 0.6667, 0.2271], ["Si", 0.8333, 0.1667, 0.2271], ["C", 0.1667, 0.6667, 0.2413], ["C", 0.3333, 0.0, 0.2413], ["C", 0.1667, 0.1667, 0.2413], ["C", 0.3333, 0.5, 0.2413], ["C", 0.5, 0.8333, 0.2413], ["C", 0.5, 0.3333, 0.2413], ["C", 0.6667, 0.6667, 0.2413], ["C", 0.8333, 0.0, 0.2413], ["C", 0.6667, 0.1667, 0.2413], ["C", 0.8333, 0.5, 0.2413], ["C", 0.0, 0.8333, 0.2413], ["C", 0.0, 0.3333, 0.2413], ["H", 0.1667, 0.6667, 0.2655], ["H", 0.3333, 0.0, 0.2655], ["H", 0.1667, 0.1667, 0.2655], ["H", 0.3333, 0.5, 0.2655], ["H", 0.5, 0.8333, 0.2655], ["H", 0.5, 0.3333, 0.2655], ["H", 0.6667, 0.6667, 0.2655], ["H", 0.8333, 0.0, 0.2655], ["H", 0.6667, 0.1667, 0.2655], ["H", 0.8333, 0.5, 0.2655], ["H", 0.0, 0.8333, 0.2655], ["H", 0.0, 0.3333, 0.2655], ["O", 0.2112, 0.1508, 0.9014], ["O", 0.3922, 0.1018, 0.7222], ["Hf", 0.2994, 0.0443, 0.8018], ["O", 0.8198, 0.4677, 0.9113], ["Y", 0.1779, 0.6619, 0.937], ["O", 0.8895, 0.7736, 0.8466], ["O", 0.8217, 0.6647, 0.9619], ["O", 0.4067, 0.6049, 0.7661], ["O", 0.582, 0.4527, 0.7229], ["O", 0.6544, 0.3109, 0.6535], ["O", 0.1456, 0.6328, 0.8886], ["O", 0.838, 0.1591, 0.8255], ["O", 0.9309, 0.6541, 0.7942], ["O", 0.8506, 0.0722, 0.7695], ["Hf", 0.8734, 0.3176, 0.7375], ["O", 0.3631, 0.877, 0.9104], ["O", 0.446, 0.9825, 0.7908], ["O", 0.6996, 0.3047, 0.7074], ["Hf", 0.1434, 0.6471, 0.6832], ["O", 0.814, 0.6343, 0.6579], ["Hf", 0.5078, 0.7739, 0.6886], ["O", 0.3325, 0.1588, 0.6548], ["O", 0.4976, 0.3591, 0.9079], ["Y", 0.3484, 0.8828, 0.7436], ["O", 0.0126, 0.026, 0.6557], ["O", 0.4776, 0.0208, 0.9652], ["Hf", 0.009, 0.1956, 0.6826], ["O", 0.0043, 0.3931, 0.7759], ["O", 0.1745, 0.9201, 0.7689], ["O", 0.1823, 0.6691, 0.7675], ["Y", 0.2693, 0.0104, 0.9309], ["Hf", 0.2092, 0.5029, 0.7498], ["O", 0.5811, 0.9072, 0.8532], ["O", 0.2901, 0.46, 0.8926], ["O", 0.6982, 0.2514, 0.7635], ["O", 0.2038, 0.3327, 0.7759], ["Hf", 0.6637, 0.4948, 0.9327], ["O", 0.3051, 0.6605, 0.7129], ["O", 0.0206, 0.004, 0.963], ["O", 0.7255, 0.6598, 0.902], ["Hf", 0.096, 0.6269, 0.8109], ["Y", 0.9335, 0.6322, 0.8775], ["O", 0.5121, 0.4903, 0.6564], ["Y", 0.6697, 0.74, 0.8585], ["Y", 0.6542, 0.9873, 0.8031], ["O", 0.5324, 0.9518, 0.7086], ["Hf", 0.5393, 0.2713, 0.7442], ["O", 0.1618, 0.8185, 0.6554], ["O", 0.1435, 0.3003, 0.8396], ["O", 0.8316, 0.1687, 0.6544], ["O", 0.1607, 0.811, 0.7114], ["Y", 0.2978, 0.34, 0.9344], ["O", 0.058, 0.8475, 0.9022], ["Hf", 0.837, 0.9526, 0.7331], ["O", 0.6447, 0.8255, 0.6546], ["O", 0.0511, 0.0353, 0.811], ["O", 0.8176, 0.1602, 0.9642], ["Y", 0.7927, 0.1147, 0.8732], ["O", 0.3246, 0.673, 0.6557], ["O", 0.5034, 0.9951, 0.6533], ["O", 0.1813, 0.8265, 0.8309], ["O", 0.1646, 0.8286, 0.9631], ["O", 0.6834, 0.3427, 0.962], ["O", 0.6797, 0.1323, 0.9113], ["O", 0.7127, 0.8149, 0.8093], ["O", 0.309, 0.1183, 0.8443], ["Hf", 0.6556, 0.1332, 0.6817], ["O", 0.9659, 0.314, 0.8975], ["O", 0.027, 0.0528, 0.7115], ["O", 0.9725, 0.4928, 0.8436], ["O", 0.855, 0.9613, 0.8863], ["O", 0.0057, 0.4995, 0.6547], ["Y", 0.8731, 0.8582, 0.9311], ["O", 0.5188, 0.5217, 0.8407], ["Y", 0.9992, 0.7077, 0.7471], ["Y", 0.56, 0.9292, 0.9373], ["O", 0.5052, 0.4931, 0.9621], ["O", 0.8167, 0.1326, 0.7102], ["O", 0.3288, 0.1805, 0.9637], ["O", 0.8747, 0.8166, 0.7558], ["Y", 0.3776, 0.3298, 0.8674], ["O", 0.4246, 0.2535, 0.7828], ["O", 0.9923, 0.4859, 0.9623], ["O", 0.0815, 0.3473, 0.7167], ["O", 0.3599, 0.6899, 0.9619], ["Y", 0.196, 0.011, 0.6874], ["O", 0.1588, 0.3297, 0.6547], ["O", 0.9762, 0.5245, 0.7191], ["O", 0.6853, 0.8443, 0.9613], ["Hf", 0.8365, 0.3082, 0.9337], ["Y", 0.0768, 0.0012, 0.8658], ["Hf", 0.1286, 0.4498, 0.8678], ["O", 0.1543, 0.3482, 0.9646], ["Hf", 0.0231, 0.2156, 0.8006], ["O", 0.259, 0.6135, 0.8347], ["Y", 0.4155, 0.4622, 0.7964], ["Hf", 0.9015, 0.8273, 0.802], ["O", 0.6605, 0.7909, 0.7156], ["Y", 0.3396, 0.8156, 0.8623], ["Hf", 0.6551, 0.4673, 0.6805]]}, "definitions": "The barrier for holes is the channel's valence edge less the insulator's, and that for electrons is the insulator's conduction edge less the channel's. By our own rule, the glass's valence edge passes over one filled level for every 20 anions, which in oxides usually puts it 0.2 to 0.7 eV under the highest, and with nitrogen can put it further. Its conduction edge passes over up to as many empty levels that are spread over fewer than ten atoms.", "run_times": ["r²SCAN and HSE06 on the channel's crystal (8 atoms): 8 s on 16 vCPUs (Intel Xeon).", "melt, quench and vibrations of the glass with PET-MAD, 6 runs (99 atoms): 831 to 927 s each on 4 vCPUs (Intel Xeon).", "r²SCAN relaxation of the glass in the DFT code, 6 runs (99 atoms): 112 to 301 s each on 16 vCPUs (AMD EPYC, Intel Xeon).", "levels of the glass in the DFT code, once with HSE06 and twice with dielectric-dependent PBE0, 6 runs (99 atoms): 342 to 863 s each on 16 vCPUs (AMD EPYC, Intel Xeon).", "melt and quench of the insulator on the channel with PET-MAD, 10 runs (268 atoms): 1,264 to 1,493 s each on 16 vCPUs (AMD EPYC).", "r²SCAN relaxation of the stack in the DFT code, 10 runs (364 atoms): 239 to 1,013 s each on 16 vCPUs (AMD EPYC, Intel Xeon)."]}